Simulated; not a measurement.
{"material": "amorphous SiO₂/largely crystalline HfO₂ with an oxide layer of 50% Ge and 50% Y", "family": "dipole layers between amorphous silica and largely crystalline hafnia", "design": {"dopant": "Y", "codopant": "Ge", "share": 50}, "added_cations_1e14_per_cm2": {"Ge": 3.63, "Y": 3.63}, "method": "Learned potentials made this structure. NEP89 quenched the two films, and PET-MAD relaxed them, and then, with every mass set to 25 u, melted the middle of the stack at 5000 K, held it at 3200 K for 4.5 ps, cooled it to 1400 K in 9 ps and then to 100 K, and relaxed it. r²SCAN at 500 eV (PAW, Γ point, dipole correction) then relaxed it for up to 12 steps, towards 0.12 eV/Å. Atoms tagged 0 stayed where the potentials put them, and those tagged 2 moved as one body. The undoped stacks' and crystalline oxides' values were calculated beforehand in the DFT code, with the same PAW files. A threshold shift is the vacuum step of a blank, which is the same stack with a layer of HfO₂, less this stack's.", "check_against_measurements": "This method missed its check: for six elements, differences between mean shifts were 0.32 V off, where 0.25 was allowed and predicting no change gives 0.44. That supports a large change's direction, and not its size. The other quantities are unchecked. No measured shift was compared for Ge. Measured with Y alone, in other stacks: −0.14 V for 0.1 nm of its oxide, and −0.22 V for 0.7 nm (Zheng et al., IEEE Transactions on Electron Devices, 2022).", "limits": "There is no silicon channel, gate metal or fixed charge, and the layer was put at the interface by hand. The potentials have no explicit long-range electrostatics. PET-MAD's energies favour large dipoles more than r²SCAN's do, so it probably exaggerates differences between layers. The slab's free faces can set its gap. The melt's height is fixed by an assumed volume for each oxide, which the added thickness mostly repeats.", "note": "This is one small glass. Its step scatters from glass to glass by 0.6 to 1.2 V, depending on the layer, so only the mean of many is a prediction. A state's shares are as the DFT code divides it among the atoms, and another division would give other shares.", "zero_of_the_shifts": "The blank only adds HfO₂ to HfO₂, which should shift nothing, yet its vacuum step lies 0.26 ± 0.05 V from that of the stack with no layer, for an unknown cause. So the zero of these shifts is unsure by about that much, and those from the blank were mostly more negative than the measured ones. This layer's mean shift is negative from the blank and positive from the stack with no layer, so the calculation doesn't show which way it moves a threshold.", "threshold_shift_of_all_cells_V": {"mean": -0.162, "standard_error": 0.073, "cells": 127, "mean_from_the_stack_with_no_layer": 0.098}, "r2SCAN": {"vacuum_step_hafnia_less_silica_eV": -1.189, "slab_gap_eV": 3.942, "highest_filled_state_shares": {"O": 0.93, "Si": 0.0, "Hf": 0.06, "Y": 0.0, "Ge": 0.0}, "lowest_empty_state_shares": {"O": 0.48, "Si": 0.0, "Hf": 0.39, "Y": 0.12, "Ge": 0.01}, "threshold_shift_V": 0.044, "largest_force_left_eV_per_angstrom": 0.082, "dopants": {"Ge": {"effective_coordination_number": 3.94, "oxygen_bond_angstrom": 1.754, "share_of_its_oxygens_on_Si": 0.38, "share_of_its_oxygens_on_Hf": 0.56}, "Y": {"effective_coordination_number": 4.99, "oxygen_bond_angstrom": 2.262, "share_of_its_oxygens_on_Si": 0.26, "share_of_its_oxygens_on_Hf": 0.79}}, "Si_O_Si_bridges": 41, "oxygens_on_one_Si": 14, "O_O_bonds": 0}, "structure_from_the_learned_potentials": {"cell_angstrom": [10.5, 10.5, 29.0], "elements": "O O O O O O O O O Si O O Si Si O Si Si Si O O O O O O O Si O O O O O Si O O O O O O O O O O Si Si Si O Si O O O Si O O O Si Si O O Si Si Si O Si O Si Si O O Si O Si Si O Hf O O Hf Hf Hf O O Hf Hf O O O O Hf O O O O Hf Hf Hf Hf Hf O O O O Hf Hf O O O Hf O Hf O O O Hf Hf O O Hf O O Hf O Hf O O O Hf Hf O O O O O O Hf O O O O O O O O O O O Y Ge O O O O Y Y O O O O Y O O O O O Ge Ge Ge", "tags": "0110111011010100010100100010011100100001110011011111110100010000010011112111221212211112112211111122211222221222112122222212122111112212221211111111111111111111111111", "positions_angstrom": [[2.528, 2.356, 7.791], [3.854, 0.106, 12.038], [9.343, 0.639, 10.417], [9.384, 2.866, 5.518], [2.309, 4.404, 14.612], [1.266, 4.502, 11.242], [7.075, 7.998, 12.892], [5.701, 1.542, 8.176], [5.135, 1.639, 10.586], [1.589, 7.854, 9.963], [9.777, 0.232, 5.788], [0.492, 6.862, 10.618], [1.121, 2.605, 8.565], [8.664, 1.926, 11.076], [4.651, 5.591, 5.248], [5.046, 5.304, 8.403], [5.757, 1.38, 6.563], [9.731, 9.691, 9.843], [10.267, 6.33, 7.604], [6.534, 10.112, 11.472], [6.161, 8.542, 7.906], [0.676, 4.146, 8.408], [4.545, 3.442, 13.755], [8.3, 8.687, 6.236], [2.06, 7.514, 8.389], [2.782, 2.344, 6.172], [2.976, 7.88, 15.963], [6.246, 7.569, 5.463], [6.214, 5.723, 7.371], [8.825, 8.731, 10.824], [0.801, 9.288, 10.012], [10.432, 5.436, 11.111], [2.756, 3.814, 5.484], [6.211, 10.37, 6.089], [8.014, 1.851, 12.592], [10.495, 1.789, 7.724], [9.468, 9.701, 8.242], [2.093, 6.323, 6.079], [4.251, 1.66, 5.95], [2.815, 7.786, 11.021], [1.437, 2.131, 10.067], [4.674, 9.461, 9.788], [6.706, 8.83, 6.409], [8.045, 3.649, 6.105], [5.027, 0.058, 10.959], [6.738, 5.644, 14.252], [3.29, 5.213, 6.067], [6.556, 7.718, 10.4], [1.713, 2.311, 12.748], [4.671, 6.692, 9.165], [3.268, 10.016, 13.424], [5.508, 4.015, 9.294], [7.519, 2.511, 10.079], [9.647, 5.352, 12.524], [1.117, 7.121, 7.118], [7.367, 7.152, 14.215], [1.428, 1.684, 5.524], [7.371, 4.934, 5.276], [9.78, 4.975, 8.37], [1.032, 2.894, 11.442], [6.162, 5.963, 5.765], [6.855, 2.518, 6.128], [9.676, 9.382, 6.672], [8.59, 4.231, 7.544], [10.389, 1.69, 6.092], [5.461, 8.108, 9.288], [3.717, 4.89, 7.597], [0.492, 8.458, 6.426], [3.806, 4.83, 14.106], [9.342, 5.134, 9.916], [5.982, 2.467, 9.488], [7.313, 8.673, 11.442], [3.356, 9.126, 23.752], [8.494, 5.396, 19.222], [1.246, 7.185, 17.672], [5.684, 7.021, 17.859], [1.607, 2.725, 23.321], [1.608, 7.974, 23.319], [2.487, 2.312, 14.61], [6.859, 6.685, 23.688], [6.555, 1.072, 14.456], [3.356, 5.31, 22.221], [5.107, 7.973, 23.32], [1.791, 10.278, 17.78], [0.001, 9.171, 15.742], [0.176, 5.544, 15.627], [7.25, 10.279, 20.026], [10.361, 0.06, 22.221], [4.939, 4.622, 18.104], [3.22, 5.34, 20.144], [10.355, 3.876, 23.745], [5.106, 9.44, 21.932], [0.143, 0.342, 16.832], [3.162, 8.895, 17.574], [4.907, 6.227, 19.549], [0.109, 8.736, 13.934], [8.331, 3.05, 16.816], [6.454, 3.472, 15.967], [10.358, 6.686, 23.688], [3.358, 1.436, 23.694], [1.608, 4.189, 21.93], [1.99, 6.139, 16.118], [6.084, 5.592, 16.433], [8.609, 9.444, 21.928], [1.609, 1.463, 21.74], [8.61, 6.715, 21.734], [8.607, 2.723, 23.314], [10.358, 9.127, 23.746], [8.373, 1.283, 19.307], [6.854, 3.874, 23.741], [5.104, 1.461, 21.734], [6.858, 1.434, 23.685], [9.159, 8.912, 19.798], [1.57, 6.568, 19.495], [5.107, 6.712, 21.736], [10.023, 2.011, 17.969], [5.105, 2.724, 23.315], [8.606, 4.192, 21.926], [8.613, 1.464, 21.732], [10.357, 5.309, 22.219], [1.61, 6.711, 21.736], [6.857, 0.058, 22.219], [0.329, 8.062, 19.996], [3.357, 3.877, 23.747], [3.667, 0.573, 14.608], [6.856, 5.309, 22.219], [3.357, 0.059, 22.225], [8.768, 3.89, 14.75], [8.954, 9.983, 18.046], [3.913, 8.515, 13.486], [10.462, 5.18, 19.956], [2.896, 2.558, 19.126], [1.61, 9.438, 21.928], [8.608, 7.976, 23.316], [10.16, 0.406, 20.129], [3.357, 6.684, 23.691], [10.358, 1.435, 23.691], [5.105, 4.19, 21.925], [3.432, 7.73, 19.232], [6.858, 9.125, 23.745], [3.665, 2.649, 16.45], [6.738, 5.474, 20.128], [9.016, 7.061, 14.279], [2.203, 4.846, 17.694], [9.9, 2.893, 11.396], [6.734, 3.412, 13.777], [8.236, 0.767, 14.076], [9.019, 9.895, 13.406], [8.338, 3.355, 19.088], [4.268, 5.578, 15.496], [1.08, 1.617, 15.636], [0.944, 2.481, 19.756], [5.356, 1.283, 16.262], [8.971, 1.326, 15.566], [3.822, 5.818, 12.826], [6.852, 7.666, 15.663], [4.957, 9.857, 17.313], [6.932, 8.836, 17.534], [7.188, 1.525, 17.612], [1.65, 9.853, 13.368], [8.2, 7.463, 18.852], [1.39, 7.105, 13.592], [7.996, 5.129, 17.263], [2.909, 7.303, 12.715], [3.459, 3.638, 17.897], [9.649, 5.331, 14.291]]}, "structure_after_r2SCAN": {"cell_angstrom": [10.5, 10.5, 29.0], "elements": "O O O O O O O O O Si O O Si Si O Si Si Si O O O O O O O Si O O O O O Si O O O O O O O O O O Si Si Si O Si O O O Si O O O Si Si O O Si Si Si O Si O Si Si O O Si O Si Si O Hf O O Hf Hf Hf O O Hf Hf O O O O Hf O O O O Hf Hf Hf Hf Hf O O O O Hf Hf O O O Hf O Hf O O O Hf Hf O O Hf O O Hf O Hf O O O Hf Hf O O O O O O Hf O O O O O O O O O O O Y Ge O O O O Y Y O O O O Y O O O O O Ge Ge Ge", "tags": "0110111011010100010100100010011100100001110011011111110100010000010011112111221212211112112211111122211222221222112122222212122111112212221211111111111111111111111111", "positions_angstrom": [[2.528, 2.356, 7.791], [3.792, 0.22, 11.944], [9.338, 0.665, 10.403], [9.384, 2.866, 5.518], [2.249, 4.522, 14.444], [1.269, 4.518, 11.187], [7.021, 8.044, 12.853], [5.701, 1.542, 8.176], [5.152, 1.687, 10.573], [1.586, 7.89, 9.95], [9.777, 0.232, 5.788], [0.503, 6.91, 10.649], [1.121, 2.605, 8.565], [8.646, 1.957, 11.033], [4.651, 5.591, 5.248], [5.046, 5.304, 8.403], [5.757, 1.38, 6.563], [9.727, 9.715, 9.839], [10.267, 6.33, 7.604], [6.506, 10.152, 11.436], [6.161, 8.542, 7.906], [0.676, 4.146, 8.408], [4.518, 3.532, 13.642], [8.3, 8.687, 6.236], [2.06, 7.514, 8.389], [2.782, 2.344, 6.172], [3.043, 8.088, 15.821], [6.246, 7.569, 5.463], [6.214, 5.723, 7.371], [8.811, 8.762, 10.814], [0.794, 9.319, 9.996], [10.446, 5.469, 11.103], [2.756, 3.814, 5.484], [6.211, 10.37, 6.089], [7.967, 1.896, 12.529], [10.495, 1.789, 7.724], [9.468, 9.701, 8.242], [2.093, 6.323, 6.079], [4.251, 1.66, 5.95], [2.821, 7.863, 10.984], [1.421, 2.117, 10.058], [4.664, 9.488, 9.757], [6.706, 8.83, 6.409], [8.045, 3.649, 6.105], [5.003, 0.103, 10.916], [6.715, 5.706, 14.207], [3.29, 5.213, 6.067], [6.549, 7.745, 10.381], [1.624, 2.32, 12.71], [4.667, 6.696, 9.157], [3.192, 10.127, 13.318], [5.517, 4.032, 9.296], [7.536, 2.534, 10.0], [9.699, 5.394, 12.528], [1.117, 7.121, 7.118], [7.334, 7.22, 14.179], [1.428, 1.684, 5.524], [7.371, 4.934, 5.276], [9.78, 4.975, 8.37], [0.995, 2.922, 11.398], [6.162, 5.963, 5.765], [6.855, 2.518, 6.128], [9.676, 9.382, 6.672], [8.59, 4.231, 7.544], [10.389, 1.69, 6.092], [5.443, 8.121, 9.28], [3.717, 4.89, 7.597], [0.492, 8.458, 6.426], [3.766, 4.908, 13.975], [9.346, 5.183, 9.91], [5.991, 2.486, 9.464], [7.29, 8.717, 11.418], [3.275, 9.036, 23.555], [8.416, 5.42, 19.081], [1.361, 7.423, 17.521], [5.574, 7.1, 17.743], [1.526, 2.635, 23.125], [1.526, 7.884, 23.122], [2.381, 2.429, 14.558], [6.777, 6.595, 23.491], [6.441, 1.102, 14.371], [3.275, 5.22, 22.024], [5.026, 7.883, 23.123], [1.666, 10.423, 17.723], [0.059, 9.234, 15.58], [0.156, 5.714, 15.602], [7.141, 10.21, 19.819], [10.279, -0.03, 22.024], [4.882, 4.682, 17.947], [3.162, 5.302, 19.954], [10.273, 3.786, 23.548], [5.024, 9.35, 21.735], [0.044, 0.4, 16.696], [2.991, 8.966, 17.526], [4.832, 6.256, 19.406], [0.055, 8.778, 13.793], [8.21, 3.075, 16.728], [6.367, 3.511, 15.869], [10.276, 6.596, 23.491], [3.277, 1.346, 23.497], [1.526, 4.099, 21.733], [2.017, 6.374, 15.882], [6.02, 5.674, 16.336], [8.528, 9.354, 21.731], [1.528, 1.373, 21.543], [8.529, 6.625, 21.537], [8.526, 2.633, 23.118], [10.277, 9.038, 23.549], [8.263, 1.268, 19.154], [6.773, 3.784, 23.544], [5.022, 1.371, 21.537], [6.777, 1.344, 23.488], [9.094, 8.891, 19.586], [1.538, 6.53, 19.287], [5.026, 6.622, 21.539], [9.896, 2.024, 17.87], [5.024, 2.634, 23.118], [8.525, 4.103, 21.73], [8.531, 1.374, 21.535], [10.275, 5.219, 22.023], [1.528, 6.621, 21.539], [6.776, -0.032, 22.022], [0.198, 7.932, 19.812], [3.276, 3.787, 23.55], [3.529, 0.684, 14.516], [6.775, 5.22, 22.022], [3.276, -0.031, 22.028], [8.746, 3.954, 14.722], [8.869, 9.986, 17.849], [3.931, 8.668, 13.39], [10.411, 5.091, 19.744], [2.773, 2.688, 18.934], [1.529, 9.348, 21.731], [8.527, 7.886, 23.119], [10.066, 0.332, 19.953], [3.276, 6.594, 23.494], [10.276, 1.345, 23.494], [5.023, 4.101, 21.728], [3.352, 7.764, 19.19], [6.776, 9.036, 23.548], [3.572, 2.797, 16.31], [6.652, 5.436, 19.952], [8.981, 7.125, 14.203], [2.172, 5.071, 17.513], [9.865, 2.948, 11.33], [6.685, 3.473, 13.705], [8.114, 0.787, 13.994], [8.929, 9.924, 13.342], [8.193, 3.356, 18.918], [4.2, 5.689, 15.361], [0.962, 1.764, 15.581], [0.861, 2.45, 19.594], [5.209, 1.339, 16.172], [8.871, 1.361, 15.46], [3.841, 5.925, 12.718], [6.81, 7.75, 15.608], [4.797, 9.969, 17.285], [6.749, 8.963, 17.492], [7.07, 1.487, 17.479], [1.59, 9.877, 13.186], [8.072, 7.459, 18.703], [1.472, 7.178, 13.65], [7.92, 5.172, 17.137], [2.945, 7.417, 12.679], [3.354, 3.795, 17.745], [9.627, 5.398, 14.293]]}, "run_times": ["melt and quench of 2 cells with the learned potential PET-MAD, 64 runs (166 atoms): 2,985 to 5,822 s each on 4 vCPUs (AMD EPYC, Intel Xeon).", "r²SCAN relaxation, 128 runs (166 atoms): 103 to 894 s each on 16 vCPUs (AMD EPYC, Intel Xeon).", "HSE06 single point, 4 runs (166 atoms): 470 to 863 s each on 16 vCPUs (AMD EPYC, Intel Xeon)."]}